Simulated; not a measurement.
{"formula": "Pb3Zn3V2TeO14", "space_group": "P321", "property": "orbital make-up of the electronic states", "method": {"name": "r²SCAN, with Löwdin's projections of the states", "program": "our DFT code", "known_error": "In our tests on 61 crystals, our DFT code and VASP agreed within 0.05 eV on a centre and 1 point on a share nine times in ten, but another choice of orbitals often changes a share by 10 to 60% of itself, and typically moves a centre by 0.1 eV, or by 0.3 for an early metal's d and 0.7 for a metal's p."}, "notes": ["Our DFT code projects the states on free atoms' orbitals, made orthogonal by Löwdin's method, and our own script averages over energy, so counts and shares are approximate.", "A shell's centre is the mean energy of the middle 80% of its filled states, over all its element's atoms, and its marks are the means around their 10% and 90% points. Its count includes its share of the bonds, so a formally empty shell has one too.", "What a shell has below the lowest energy that is counted, as in the 2s bands of N, O and F, is left out, so its count can be short.", "In our tests against measurement (in arXiv:1505.05245 and arXiv:2007.11150), r²SCAN put the d states of Zn and Cd 1.6 to 3.2 eV too high.", "Energies are from the valence-band top, and states are counted down to −12 eV, or −17 for Pb 6s, Zn 3d and Te 5s. A shell may have gaps between its marks, so its centre is a mean and needn't be a level. Weight in a distant band can pull a mark far out, and the centre too.", "The shares of the highest filled and the lowest empty state are means over any states that are degenerate with them. Those within 0.3 eV can differ, since a flatter band nearby can outweigh that state.", "The rest of the states lies in shells that aren't named, such as most elements' outer s, or in no orbital, as between the atoms. Most metals' empty p shells aren't projected on, so their neighbours' counts and shares take in part of that weight.", "These states are calculated without spin–orbit coupling, which would split Pb 6p and Te 5p.", "The remaining notes are on the crystal's structure and ground state.", "In our tests on thirteen oxides of pentavalent V, the gap in r²SCAN was from 13% narrower than the measured one to 30% wider, and more often wider.", "With spin–orbit coupling a gap in r²SCAN is usually too narrow, so it needn't be nearer the real one than the gap without."], "structure": {"cell": {"a": 8.637, "c": 5.189}, "sites": [["Pb", "3e", 0.393, 0, 0], ["Zn", "3f", 0.7572, 0, 0.5], ["V", "2d", "1/3", "2/3", 0.5492], ["Te", "1a", 0, 0, 0], ["O", "2d", "1/3", "2/3", 0.2263], ["O", "6g", 0.0873, 0.2101, 0.2131], ["O", "6g", 0.1917, 0.7355, 0.6714]], "relaxed_in": "r²SCAN", "starting_structure": "a measured one from the Crystallography Open Database"}, "values": {"filled_shells": {"Pb 6s": {"electrons_per_atom": 1.9, "centre_eV": -5.09, "lower_mark_eV": -6.7, "upper_mark_eV": -0.6}, "Pb 6p": {"electrons_per_atom": 0.9, "centre_eV": -2.65, "lower_mark_eV": -4.6, "upper_mark_eV": -0.8}, "Zn 3d": {"electrons_per_atom": 9.9, "centre_eV": -4.03, "lower_mark_eV": -5.0, "upper_mark_eV": -1.6}, "V 3d": {"electrons_per_atom": 3.0, "centre_eV": -3.1, "lower_mark_eV": -4.8, "upper_mark_eV": -1.5}, "Te 5s": {"electrons_per_atom": 0.7, "centre_eV": -9.46, "lower_mark_eV": -9.6, "upper_mark_eV": -6.9}, "Te 5p": {"electrons_per_atom": 1.2, "centre_eV": -5.24, "lower_mark_eV": -6.0, "upper_mark_eV": -2.9}, "O 2p": {"electrons_per_atom": 5.0, "centre_eV": -2.28, "lower_mark_eV": -5.3, "upper_mark_eV": -0.5}}, "shares_within_0.3_eV_of_the_valence_band_top_percent": {"O 2p": 77, "Zn 3d": 10, "Pb 6s": 8, "Pb 6p": 2, "V 3d": 1, "the rest": 2}, "shares_within_0.3_eV_of_the_conduction_band_bottom_percent": {"V 3d": 61, "O 2p": 19, "Pb 6p": 13, "Te 5s": 1, "the rest": 6}, "shares_of_the_highest_filled_state_percent": {"O 2p": 74, "Pb 6s": 16, "Zn 3d": 6, "Pb 6p": 2, "V 3d": 1, "the rest": 1}, "shares_of_the_lowest_empty_state_percent": {"Pb 6p": 64, "O 2p": 6, "V 3d": 3, "Te 5p": 1, "the rest": 25}}, "ground_state": {"method": "r²SCAN", "program": "our DFT code", "energy_above_hull_meV_per_atom": 0, "magnetic_order": "none"}, "run_times": {"this_property": ["Our DFT code, r²SCAN single point with density of states (23 atoms, 80 k-points, 704-point k-mesh for the density of states): 51 s on 16 vCPUs (AMD EPYC)."]}}